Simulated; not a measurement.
{"series": "Capture at the levels of Ge_Cd in zinc-blende CdTe", "what_changes": "the charge", "about": "These values are gathered from the members' own records, and the series may have further members that aren't given here. A pair of members is compared in the methods that have both. The methods disagree on it if two put it in opposite orders, each by more than any stated margin, and it's otherwise too close to tell if one is within that margin. Signs are counted likewise. A percentage is null where the mean size is within the margin. Agreement between methods doesn't show that they're right.", "quantities": [{"quantity": "the level above the valence band, in eV", "methods_and_checks": ["DFT, in supercells of 120 to 224 sites, with the screened hybrid HSE06, r²SCAN with 1/ε∞ of exact exchange (DD-r²SCAN), the middle-range hybrid HISS and plain r²SCAN. Each has its own band edges and its own curves, along the line between the two charges' minima. A small v is a vacancy. HSE06's levels passed their lab check, missing 55 measured ones, mostly in Si, Ge and GaN, by 0.13 eV on average (10% of the gap), while HISS's and r²SCAN's failed it. HSE06's differences within a host missed by 0.14 eV, nearly their own mean size, its only three in oxides were about 0.4 eV too shallow, and no gate oxide or silicon nitride was checked."], "members": [{"member": "(+2/+1)", "HSE06": 0.53, "DD-r²SCAN": 0.59, "HISS": 0.7, "r²SCAN": 0.23}, {"member": "(+1/0)", "HSE06": 0.73, "DD-r²SCAN": 0.85, "HISS": 0.86, "r²SCAN": 0.51}], "agreement": {"margin": 0.03, "all methods": {"on_each_member's_sign": {"disagree": 0}, "on_each_pair's_order": {"disagree": 0}}, "DD-r²SCAN against HSE06": {"on_each_member's_sign": {"disagree": 0}, "on_each_pair's_order": {"disagree": 0}, "mean_difference": 0.09, "mean_absolute_difference_as_percent_of_the_mean_size": 14.3, "mean_absolute_difference_in_changes_between_members_as_percent_of_their_mean_size": 30.0}, "HISS against HSE06": {"on_each_member's_sign": {"disagree": 0}, "on_each_pair's_order": {"disagree": 0}, "mean_absolute_difference_as_percent_of_the_mean_size": 23.8, "mean_absolute_difference_in_changes_between_members_as_percent_of_their_mean_size": 20.0}, "r²SCAN against HSE06": {"on_each_member's_sign": {"disagree": 0}, "on_each_pair's_order": {"disagree": 0}, "mean_absolute_difference_as_percent_of_the_mean_size": 41.3, "mean_absolute_difference_in_changes_between_members_as_percent_of_their_mean_size": 40.0}}}, {"quantity": "the mean of the two charges' relaxation energies, in eV", "methods_and_checks": ["DFT, in supercells of 120 to 224 sites, with the screened hybrid HSE06, r²SCAN with 1/ε∞ of exact exchange (DD-r²SCAN), the middle-range hybrid HISS and plain r²SCAN. Each has its own band edges and its own curves, along the line between the two charges' minima. A small v is a vacancy. These missed their lab check: 20 in HSE06, mostly in GaN, were too large by 0.17 eV on average (53% of their mean), as an offset and not a factor, though changes within a host were good to 28%."], "members": [{"member": "(+2/+1)", "HSE06": 0.38, "HISS": 0.43, "r²SCAN": 0.33}, {"member": "(+1/0)", "HISS": 0.32, "r²SCAN": 0.25}]}, {"quantity": "the classical barrier to capturing an electron, in eV, where the level is in the gap and the curves give one under 2.5", "methods_and_checks": ["DFT, in supercells of 120 to 224 sites, with the screened hybrid HSE06, r²SCAN with 1/ε∞ of exact exchange (DD-r²SCAN), the middle-range hybrid HISS and plain r²SCAN. Each has its own band edges and its own curves, along the line between the two charges' minima. A small v is a vacancy. These missed their lab check: half of 16 in HSE06 were 0.12 to 2.3 eV where the measured activation energy is under 0.09, so a high one doesn't show that the real capture is slow."], "members": [{"member": "(+2/+1)", "note": "HSE06's, DD-r²SCAN's, HISS's and r²SCAN's rest on an extended curve."}, {"member": "(+1/0)", "note": "HSE06's, DD-r²SCAN's and HISS's rest on an extended curve."}]}, {"quantity": "the classical barrier to capturing a hole, in eV, where the level is in the gap and the curves give one under 2.5", "methods_and_checks": ["DFT, in supercells of 120 to 224 sites, with the screened hybrid HSE06, r²SCAN with 1/ε∞ of exact exchange (DD-r²SCAN), the middle-range hybrid HISS and plain r²SCAN. Each has its own band edges and its own curves, along the line between the two charges' minima. A small v is a vacancy. These missed their lab check: half of 16 in HSE06 were 0.12 to 2.3 eV where the measured activation energy is under 0.09, so a high one doesn't show that the real capture is slow."], "members": [{"member": "(+2/+1)", "HSE06": 0.02, "DD-r²SCAN": 0.04, "HISS": 0.06, "r²SCAN": 0.0}, {"member": "(+1/0)"}]}]}